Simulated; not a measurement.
{"formula": "VSb(SeO3)4", "space_group": "P2_1/c", "property": "effective masses", "method": {"name": "r²SCAN without spin–orbit coupling or phonons, as the bare bands' conductivity masses, averaged over each edge's carriers at 300 K", "program": "The DFT code and BoltzTraP2 26.3.1"}, "notes": ["A carrier's mass is the harmonic mean over directions.", "The distance to the next band is the least at one k-point, among the states within 0.1 eV of the edge.", "A density-of-states mass is that of one band with both spins which would hold as many carriers.", "The moments are held in their order, which a real crystal may have lost at 300 K. Another order, even of nearly the same energy, can halve or double a heavy mass.", "Coordinates of k are in the reciprocal axes of the conventional cell.", "The remaining notes are on the crystal's structure and ground state.", "r²SCAN can choose the wrong magnetic order, or give one to a crystal that really has none."], "caution": "Some of these results are doubtful; see the notes after them.", "values": {"electron_mass_mₑ": 7.3, "electron_masses_by_direction_mₑ": {"along b": 6.5, "at 5° from c": 7.1, "at 5° from the normal to the bc plane": 8.7}, "electron_density_of_states_mass_mₑ": 5.4, "effective_density_of_conduction_states_at_300_K_per_cm3": 3.1e+20, "conduction_bottom_at": "zone-boundary point k = (0.5, 0, 0)", "distance_to_the_next_conduction_band_of_its_spin_eV": 0.0, "distance_to_the_conduction_bottom_of_the_other_spin_eV": 0.27, "hole_mass_mₑ": 12, "hole_masses_by_direction_mₑ": {"along b": 8.6, "along c": 8.9, "along a": 35}, "hole_density_of_states_mass_mₑ": 7.4, "effective_density_of_valence_states_at_300_K_per_cm3": 5.1e+20, "valence_top_at": "zone-boundary point k = (0, 0.5, 0.5)", "distance_to_the_next_valence_band_of_its_spin_eV": 0.0, "distance_to_the_valence_top_of_the_other_spin_eV": 2.3}, "structure": {"cell": {"a": 8.05, "b": 8.091, "c": 8.108, "beta": 90.73}, "sites": [["V", "2a", 0, 0, 0], ["Sb", "2d", 0.5, 0, 0.5], ["Se", "4e", 0.1607, 0.1708, 0.3296], ["Se", "4e", 0.3252, 0.6664, 0.3337], ["O", "4e", 0.0285, 0.0351, 0.2413], ["O", "4e", 0.0339, 0.2408, 0.9674], ["O", "4e", 0.2463, 0.5362, 0.4701], ["O", "4e", 0.2592, 0.0277, 0.4664], ["O", "4e", 0.4661, 0.5328, 0.2409], ["O", "4e", 0.4741, 0.7415, 0.9631]], "relaxed_in": "r²SCAN", "starting_structure": "a calculated one from the Alexandria database"}, "ground_state": {"method": "r²SCAN", "program": "dft", "energy_above_hull_meV_per_atom": 0, "magnetic_order": "ferromagnetic", "kind_of_order_is_decided_in_this_method": false}, "notes_on_the_results": {"notes": ["Two bands of one spin meet at the valence top, to within 5 meV.", "HSE06 puts the conduction bottom at Γ, so the electrons' masses may differ from these.", "The gap of these bands, 1.03 eV, is well under HSE06's, 2.86, but HSE06 can overstate the gaps of such compounds, so either may be the nearer.", "The remaining notes are on the crystal's structure and ground state.", "The magnetic order is undecided, since the lowest states are too close to rank with confidence.", "Without a U, the gap in r²SCAN of a compound with moments on an open d shell can be several times too narrow."], "on_the_method": {"known_error": "We have no test on magnets or on bands as narrow as its electrons' and holes', whose masses depend strongly on the functional, and whose real carriers often hop as small polarons."}}, "run_times": {"this_property": ["r²SCAN single point with band energies, 7 runs (36 atoms, 96 k-points, spin-polarised): from 48 s (bands at 2 k-points) to 3.3 min (bands at 320 k-points) on 16 vCPUs (AMD EPYC), summing to 14 min.", "BoltzTraP2, band interpolation and Boltzmann transport (36 atoms, 8 bands, 546 irreducible k-points): 13 s on 4 vCPUs (AMD EPYC).", "Together these used 3.7 vCPU-hours."]}}